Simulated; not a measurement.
{"formula": "Ti6Al7", "space_group": "R-3m", "property": "orbital make-up of the electronic states", "method": {"name": "r²SCAN, with Löwdin's projections of the states", "program": "our DFT code", "known_error": "In our tests on 61 crystals, our DFT code and VASP agreed within 0.05 eV on a centre and 1 point on a share nine times in ten, but another choice of orbitals often changes a share by 10 to 60% of itself, and typically moves a centre by 0.1 eV, or by 0.3 for an early metal's d and 0.7 for a metal's p."}, "notes": ["Our DFT code projects the states on free atoms' orbitals, made orthogonal by Löwdin's method, and our own script averages over energy, so counts and shares are approximate.", "A shell's centre is the mean energy of the middle 80% of its filled states, over all its element's atoms, and its marks are the means around their 10% and 90% points. Its count includes its share of the bonds, so a formally empty shell has one too.", "Energies are from the Fermi level, and states are counted down to −17 eV. A shell may have gaps between its marks, so its centre is a mean and needn't be a level. Weight in a distant band can pull a mark far out, and the centre too.", "Densities of states are of both spins, and are converged to about 5%, except beside narrow peaks and in dips. Those at the Fermi level are averaged over about 0.1 eV, so beside a steep edge they take in its tail.", "The rest of the states lies in shells that aren't named, such as most elements' outer s, or in no orbital, as between the atoms. Most metals' empty p shells aren't projected on, so their neighbours' counts and shares take in part of that weight."], "caution": "The crystal's structure or ground state is in some doubt; see the notes after the results.", "structure": {"cell": {"a": 5.135, "c": 27.422}, "sites": [["Ti", "6c", 0, 0, 0.166], ["Ti", "6c", 0, 0, 0.3517], ["Ti", "6c", 0, 0, 0.4569], ["Al", "3a", 0, 0, 0], ["Al", "18h", 0.1642, 0.8358, 0.7448]], "relaxed_in": "r²SCAN", "starting_structure": "a calculated one from the Open Quantum Materials Database"}, "values": {"filled_shells": {"Ti 3d": {"electrons_per_atom": 2.9, "centre_eV": -1.23, "lower_mark_eV": -3.4, "upper_mark_eV": -0.4}, "Al 3p": {"electrons_per_atom": 2.5, "centre_eV": -3.57, "lower_mark_eV": -7.6, "upper_mark_eV": -1.0}}, "states_at_the_fermi_level_per_eV_per_atom": 0.52, "mean_states_per_eV_per_atom_in_ranges_from_the_fermi_level": {"−1.5 to 0 eV": 0.85, "−0.3 to 0 eV": 0.4, "0 to 0.3 eV": 0.53, "0 to 1.5 eV": 0.74}, "shares_at_the_fermi_level_percent": {"Ti 3d": 84, "Al 3p": 8, "the rest": 9}, "states_at_the_fermi_level_per_eV_per_atom_of_its_element": {"Ti 3d": 0.94, "Al 3p": 0.073}}, "ground_state": {"method": "r²SCAN", "program": "our DFT code", "energy_above_hull_meV_per_atom": 42, "magnetic_order": "antiferromagnetic", "kind_of_order_is_decided_in_this_method": false}, "notes_on_the_results": {"notes": ["Within 1.5 eV of the Fermi level the density of states, per eV and atom and averaged over about 0.1 eV, is highest (1.25) at −0.80 eV. It stays above half of that from −1.83 to −0.33 eV, which reaches beyond those 1.5 eV. Within 1.5 eV of the Fermi level it is lowest (0.37) at −0.20 eV.", "The remaining notes are on the crystal's structure and ground state.", "The magnetic order is undecided, since the lowest states are too close to rank with confidence. DFT often gives a metal weak moments that the real one lacks, so this one's may not be real."]}, "run_times": {"this_property": ["Our DFT code, r²SCAN single point with density of states (26 atoms, 8×8×8 k-mesh, 15×15×15 k-mesh for the density of states, spin-polarised): 3.0 min on 16 vCPUs (AMD EPYC)."]}}